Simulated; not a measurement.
{"formula": "OsSbSe", "space_group": "P2_1/c", "property": "point defect", "of": {"defect": "N on Se's site"}, "method": {"name": "r²SCAN supercell at one k-point, searched from several starting structures in PBEsol, corrected for its size, and set against HSE06's band edges", "program": "VASP 6.6.1, with our DFT code for the band edges and the permittivity, and pydefect 0.10.1 for the correction", "known_error": "Twenty-four acceptors' levels were 0.26 eV from measured ones on average, and mostly too deep; formation energies were 0.5 eV off for Schottky and Frenkel pairs, nearly all in halides, and a like calculation of neutral oxygen vacancies was 0.8 eV off."}, "notes": ["Charges from +3 to −1 were calculated, in a supercell of 48 atoms whose images lie 9.5 Å apart. There, at one mean-value k-point, away from Γ, VASP relaxed 16 defect structures with PBEsol, and then, with r²SCAN, the best at each charge that the defect held. A relaxation stops, often at its first step in the second functional, once it is predicted to gain under 4 meV more in the first or 8 meV in the second, and that gain is counted. One that runs out of steps may have up to 50 meV left. The size correction (after Kumagai and Oba) uses a static permittivity of 24 to 26 by axis.", "This method has missed carriers that trap themselves on low-spin Co in its oxides, so it may miss one on Os here, and a level near a band edge may in truth be deeper.", "N₂ is taken as no richer than at 1000 K and 1 bar, and all else is at 0 K.", "Each charge's spin was chosen at a k-point that splits degenerate levels, and in PBEsol unless another came close there, so a higher one may be the true one. Only the nearest neighbours are listed, so longer bonds may be left out.", "The remaining notes are on the crystal's structure and ground state.", "The gap in r²SCAN is typically 20 to 30% too narrow, by our tests.", "With spin–orbit coupling a gap in r²SCAN is usually too narrow, so it needn't be nearer the real one than the gap without."], "caution": "Some of these results are doubtful; see the notes after them.", "structure": {"cell": {"a": 6.414, "b": 6.338, "c": 6.454, "beta": 112.8}, "sites": [["Os", "4e", 0.2131, 0.0053, 0.2001], ["Sb", "4e", 0.3553, 0.635, 0.121], ["Se", "4e", 0.1502, 0.1331, 0.8175]], "relaxed_in": "r²SCAN", "starting_structure": "a calculated one from the Materials Project"}, "values": {"host_band_gap_eV": 1.79, "stable_charges": [2, 1, -1], "further_charges_may_be_stable": true, "transition_levels": [{"charges": "+2/+1", "above_valence_band_eV": null, "below_conduction_band_eV": null}, {"charges": "+1/-1", "above_valence_band_eV": 0.75, "below_conduction_band_eV": 1.04}], "formation_energy_with_fermi_level_at_valence_band_top_eV": {"+2": null, "+1": 3.14, "0": 3.92, "-1": 4.64}, "formation_energy_with_fermi_level_in_mid_gap_eV": 3.74, "growth_for_these_energies": {"favours_the_defect": "most", "chemical_potentials_from_elements_at_0_K_eV": {"N": -1.03, "Se": -0.63}, "in_equilibrium_with": ["N₂ gas at 1000 K and 1 bar", "elemental Os", "solid OsSb₂ from the Materials Project"]}, "unpaired_electrons": {"+2": 1, "+1": 0, "-1": 0}, "capture_of_a_carrier": {"charge_before": 0, "captures": "electron", "zero_phonon_line_eV": 1.07, "relaxation_energy_eV": 0.28, "mean_phonon_energy_meV": 47, "huang_rhys_factor": 6.0, "classical_barrier_to_nonradiative_capture_eV": 0.56, "emission_peak_if_radiative_eV": 0.79, "emission_width_at_300_K_eV": 0.32}}, "ground_state": {"method": "r²SCAN", "program": "our DFT code", "energy_above_hull_meV_per_atom": 0, "magnetic_order": "none"}, "notes_on_the_results": {"notes": ["Aligned by the mean electrostatic potential, HSE06's valence-band top lies 0.37 eV below r²SCAN's, and its conduction-band bottom 0.18 eV above r²SCAN's, whose gap is 1.24 eV with the supercell's settings. These values leave out spin–orbit coupling, which narrows the ground state's gap by 0.12 eV. Unless it is said below, a deep level stays put while those edges move, so its depth changes by that edge's shift.", "The level (+1/−1) takes more than one electron at once, but there the charge 0 lies 0.03 eV higher, so near that a negative U isn't shown. It isn't clear whether one of its orbitals shifts with a band edge from r²SCAN to HSE06, which leaves its level (+2/+1) unsettled.", "At a charge of −1, it has 3 Os at 2.13 to 2.65 Å and 1 Sb at 2.40 Å, where Se had 3 Os at 2.45 to 2.50 Å and 1 Sb at 2.74 Å. At a charge of +1, it has 3 Os at 2.03 to 2.15 Å, where Se had 3 Os at 2.45 to 2.50 Å and 1 Sb at 2.74 Å (of which 1 Sb is now 3.47 Å away), and lies 0.6 Å off the site. At a charge of +2, with one unpaired electron and 63% of the atoms' spin on two Os, it has 3 Os at 2.02 to 2.13 Å, where Se had 3 Os at 2.45 to 2.50 Å and 1 Sb at 2.74 Å (of which 1 Sb is now 3.46 Å away), and lies 0.6 Å off the site. At a charge of +3, with two unpaired electrons and 64% of the atoms' spin on three Os, it has 3 Os at 2.01 to 2.09 Å, where Se had 3 Os at 2.45 to 2.50 Å and 1 Sb at 2.74 Å (of which 1 Sb is now 3.48 Å away), and lies 0.6 Å off the site.", "At a charge of 0 the defect can capture an electron from the conduction-band bottom, which frees 1.07 eV. The atoms then move, by 2.4 amu^½ Å in mass-weighted distance, and give 0.28 eV to phonons, so the emission peaks at 0.79 eV. Of that relaxation, 0.03 eV is the correction for the cell's size, mostly for the ions' polarisation beyond it. The motion and its forces are only those within the cell. By the forces that set off that motion, the phonons' mean energy is 47 meV, and so the Huang–Rhys factor is 6.0. That makes the band 0.27 eV wide at half its height in the cold, and 0.32 eV at 300 K. The two states' parabolas cross 0.56 eV up, which is the classical barrier to capture without light. Any error in HSE06's gap passes into these energies. This capture is at the level (0/−1), 0.72 eV above the valence-band top and 1.07 eV below the conduction-band bottom. That isn't among the levels above, since the state at a charge of 0 misses being stable by 0.03 eV where it comes nearest. In that state, with one unpaired electron and 62% of the atoms' spin on one N and two Os, it has 2 Os at 2.05 Å and 1 Sb at 2.47 Å, where Se had 3 Os at 2.45 to 2.50 Å and 1 Sb at 2.74 Å (of which 1 Os is now 3.00 Å away), and lies 0.5 Å off the site. Stiff modes rule the phonons' mean energy, so the Huang–Rhys factor is a lower bound. In our tests in GaN, this method's emission peaks were 0.15 to 0.9 eV too low.", "At a charge of +3 the last hole lies on the host, is repelled by the defect, and is bound by less than the valence-band top moves from r²SCAN to HSE06, so that charge isn't counted. Whether a charge more positive than +2 is stable isn't known, since that turns on an energy that this method can't give.", "These numbers aren't settled, and are only for information. With the Fermi level at the valence-band top, the formation energy came out at 2.73 eV at a charge of +3 and 2.81 eV at +2. Counted from the valence-band top, the runs put the level (+3/+2) at 0.09 eV and the level (+2/+1) at 0.33 eV."]}, "run_times": {"this_property": ["Our DFT code, r²SCAN single point (12 atoms, 40 k-points): 10 s on 4 vCPUs (Intel Xeon).", "Our DFT code, HSE06 single point with band energies (12 atoms, 72 k-points, bands at 7 k-points): 4.8 min on 16 vCPUs (Intel Xeon).", "Our DFT code, r²SCAN single point with band energies (12 atoms, 80 k-points, bands at 4 k-points): 17 s on 4 vCPUs (Intel Xeon).", "Our DFT code, r²SCAN DFPT Γ-point phonons, permittivity and Born charges with their ground state (12 atoms, 96 k-points, further k-points of its own for the field's response): 1.8 min on 16 vCPUs (Intel Xeon).", "pydefect, finite-size charge corrections, 19 runs: 2 to 3 s each on 4 vCPUs (AMD EPYC), summing to 49 s.", "Its runs, timed or not, include those on the perfect crystal, and any on an element, but not those behind its hull of competing phases."]}}